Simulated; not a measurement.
{"material": "amorphous Si₀.₈Zr₀.₂O₂ on GaN", "family": "amorphous insulators on GaN and silicon carbide", "design": {"channel": "GaN", "host": "Si", "guest": "Zr", "share": 0.2, "nitrogen": 0}, "what": "one periodic stack of amorphous Si₀.₈Zr₀.₂O₂ and GaN(0001), with two interfaces", "formula": "Ga120Zr8H18N120O89Si32", "method": "Quenched from the melt with the learned potential PET-MAD, and partly relaxed in r²SCAN with the channel's inner planes held. The barriers use this stack's line-up, HSE06 edges for the channel, and dielectric-dependent PBE0 edges for the vibrating glass. The channel is two mirrored halves, whose backs are capped with hydrogen and face each other across a gap.", "check_against_measurements": {"summary": "Barriers for holes were compared with 18 photoemission values from three groups, mostly of simple oxides on GaN. A change of insulator within one group's values was 0.63 eV off, against 1.03 eV for predicting no change, but among the metal oxides alone it was hardly better than predicting no change. Barriers for electrons failed the same check (1.6 eV off, no better than no change), and oxynitrides, the interface's own dipole and the other properties are unchecked.", "properties": {"barrier for holes": {"bar": "missed, with an error in a change of 0.63 eV, where 0.5 was allowed and predicting no change gives 1.03", "least_change_taken_as_resolved": "0.65 eV"}}, "failed": {"barrier for electrons": "an error in a change of 1.63 eV, against a bar of 0.50 and 1.60 for predicting no change"}}, "known_limit": "Against 12 measured cases on GaN and SiC, ten of this method's conduction edges were within about 0.8 eV, as often high as low. MgO's was about 3 eV too low, and that of an oxide of Al and Ti 1.5 eV too high. So a change in the barrier for electrons between insulators was no better than predicting none.", "caveats": ["By our own rule, a cell is partly crystallised if its cations' strongest Bragg peak is over half a perfect crystal's. Glassy ones have 0.15 to 0.4 of it, and some lie between.", "The hybrid's gaps of these glasses can miss those of real films by about 2 eV either way. Silica's is 9.9 eV against a measured 8.9 (Afanas'ev and Stesmans, 2000), and MgO's barriers on GaN are 2.3 eV for holes and 0.1 for electrons, against a measured 1.2 and 2.8 (Supardan and colleagues, 2019)."], "against_photoemission": "This very pair wasn't compared. In the check's SiO₂ on GaN, the barrier for holes is within 0.1 eV of the median of 2 series of measurements (whose values span 1.2 eV). This design may miss by another amount.", "quench_ps": 13.8, "partly_crystallised": false, "strongest_bragg_peak_of_the_cations": 0.248, "barriers_ev": {"electrons": 4.146, "holes": 1.681}, "r2scan_gap_at_one_k_point_ev": 1.801, "largest_force_left_ev_angstrom": 0.083, "structure_from_learned_potential": {"lattice_angstrom": [[9.567, 5.524, 0.0], [-9.567, 5.524, 0.0], [0.0, 0.0, 47.802]], "sites_fractional": [["Ga", 0.0044, 0.5039, 0.586], ["Ga", 0.1707, 0.8308, 0.585], ["Ga", 0.0036, 0.0027, 0.5839], ["Ga", 0.1776, 0.3386, 0.5887], ["Ga", 0.3392, 0.6692, 0.5858], ["Ga", 0.3326, 0.161, 0.5896], ["Ga", 0.5023, 0.4999, 0.5883], ["Ga", 0.6693, 0.8306, 0.583], ["Ga", 0.5101, 0.0007, 0.5859], ["Ga", 0.6728, 0.3341, 0.5888], ["Ga", 0.8376, 0.6679, 0.5865], ["Ga", 0.8396, 0.1679, 0.5883], ["N", 0.1732, 0.6683, 0.5722], ["N", 0.3401, 1.0, 0.5741], ["N", 0.1721, 0.1697, 0.5737], ["N", 0.3395, 0.5026, 0.5733], ["N", 0.505, 0.8335, 0.5712], ["N", 0.5002, 0.3291, 0.5762], ["N", 0.67, 0.6638, 0.5723], ["N", 0.836, 0.0004, 0.5731], ["N", 0.6756, 0.1705, 0.5738], ["N", 0.8347, 0.5009, 0.5734], ["N", 0.0035, 0.8348, 0.5728], ["N", 0.0078, 0.3362, 0.5749], ["Ga", 0.1678, 0.6668, 0.532], ["Ga", 0.3347, 0.0007, 0.533], ["Ga", 0.1687, 0.1684, 0.5328], ["Ga", 0.3343, 0.5004, 0.5329], ["Ga", 0.4998, 0.8332, 0.5315], ["Ga", 0.5, 0.3325, 0.5341], ["Ga", 0.6666, 0.6653, 0.5322], ["Ga", 0.8335, 0.0007, 0.5321], ["Ga", 0.6683, 0.1677, 0.5331], ["Ga", 0.8329, 0.4997, 0.5328], ["Ga", 0.9998, 0.8328, 0.5321], ["Ga", 0.0016, 0.3337, 0.5335], ["N", 0.0, 0.5, 0.5192], ["N", 0.1667, 0.8333, 0.5192], ["N", 0.0, 0.0, 0.5192], ["N", 0.1667, 0.3333, 0.5192], ["N", 0.3333, 0.6667, 0.5192], ["N", 0.3333, 0.1667, 0.5192], ["N", 0.5, 0.5, 0.5192], ["N", 0.6667, 0.8333, 0.5192], ["N", 0.5, 0.0, 0.5192], ["N", 0.6667, 0.3333, 0.5192], ["N", 0.8333, 0.6667, 0.5192], ["N", 0.8333, 0.1667, 0.5192], ["Ga", 0.0, 0.5, 0.4783], ["Ga", 0.1667, 0.8333, 0.4783], ["Ga", 0.0, 0.0, 0.4783], ["Ga", 0.1667, 0.3333, 0.4783], ["Ga", 0.3333, 0.6667, 0.4783], ["Ga", 0.3333, 0.1667, 0.4783], ["Ga", 0.5, 0.5, 0.4783], ["Ga", 0.6667, 0.8333, 0.4783], ["Ga", 0.5, 0.0, 0.4783], ["Ga", 0.6667, 0.3333, 0.4783], ["Ga", 0.8333, 0.6667, 0.4783], ["Ga", 0.8333, 0.1667, 0.4783], ["N", 0.1667, 0.6667, 0.4649], ["N", 0.3333, 1.0, 0.4649], ["N", 0.1667, 0.1667, 0.4649], ["N", 0.3333, 0.5, 0.4649], ["N", 0.5, 0.8333, 0.4649], ["N", 0.5, 0.3333, 0.4649], ["N", 0.6667, 0.6667, 0.4649], ["N", 0.8333, 1.0, 0.4649], ["N", 0.6667, 0.1667, 0.4649], ["N", 0.8333, 0.5, 0.4649], ["N", 0.0, 0.8333, 0.4649], ["N", 1.0, 0.3333, 0.4649], ["Ga", 0.1667, 0.6667, 0.424], ["Ga", 0.3333, 1.0, 0.424], ["Ga", 0.1667, 0.1667, 0.424], ["Ga", 0.3333, 0.5, 0.424], ["Ga", 0.5, 0.8333, 0.424], ["Ga", 0.5, 0.3333, 0.424], ["Ga", 0.6667, 0.6667, 0.424], ["Ga", 0.8333, 1.0, 0.424], ["Ga", 0.6667, 0.1667, 0.424], ["Ga", 0.8333, 0.5, 0.424], ["Ga", 0.0, 0.8333, 0.424], ["Ga", 1.0, 0.3333, 0.424], ["N", 0.0, 0.5, 0.4106], ["N", 0.1667, 0.8333, 0.4106], ["N", 0.0, 0.0, 0.4106], ["N", 0.1667, 0.3333, 0.4106], ["N", 0.3333, 0.6667, 0.4106], ["N", 0.3333, 0.1667, 0.4106], ["N", 0.5, 0.5, 0.4106], ["N", 0.6667, 0.8333, 0.4106], ["N", 0.5, 0.0, 0.4106], ["N", 0.6667, 0.3333, 0.4106], ["N", 0.8333, 0.6667, 0.4106], ["N", 0.8333, 0.1667, 0.4106], ["Ga", 0.0, 0.5, 0.3696], ["Ga", 0.1667, 0.8333, 0.3696], ["Ga", 0.0, 0.0, 0.3696], ["Ga", 0.1667, 0.3333, 0.3696], ["Ga", 0.3333, 0.6667, 0.3696], ["Ga", 0.3333, 0.1667, 0.3696], ["Ga", 0.5, 0.5, 0.3696], ["Ga", 0.6667, 0.8333, 0.3696], ["Ga", 0.5, 0.0, 0.3696], ["Ga", 0.6667, 0.3333, 0.3696], ["Ga", 0.8333, 0.6667, 0.3696], ["Ga", 0.8333, 0.1667, 0.3696], ["N", 0.1667, 0.6667, 0.3562], ["N", 0.3333, 1.0, 0.3562], ["N", 0.1667, 0.1667, 0.3562], ["N", 0.3333, 0.5, 0.3562], ["N", 0.5, 0.8333, 0.3562], ["N", 0.5, 0.3333, 0.3562], ["N", 0.6667, 0.6667, 0.3562], ["N", 0.8333, 1.0, 0.3562], ["N", 0.6667, 0.1667, 0.3562], ["N", 0.8333, 0.5, 0.3562], ["N", 0.0, 0.8333, 0.3562], ["N", 1.0, 0.3333, 0.3562], ["H", 0.3333, 1.0, 0.3349], ["H", 0.1667, 0.1667, 0.3349], ["H", 0.3333, 0.5, 0.3349], ["H", 0.5, 0.8333, 0.3349], ["H", 0.6667, 0.6667, 0.3349], ["H", 0.6667, 0.1667, 0.3349], ["H", 0.8333, 0.5, 0.3349], ["H", 0.0, 0.8333, 0.3349], ["H", 1.0, 0.3333, 0.3349], ["Ga", 0.9959, 0.4972, 0.9991], ["Ga", 0.1626, 0.8315, 0.9994], ["Ga", 0.9955, 0.0059, 0.999], ["Ga", 0.1704, 0.3333, 0.9983], ["Ga", 0.3354, 0.6657, 0.9996], ["Ga", 0.3365, 0.1652, 0.9996], ["Ga", 0.4984, 0.5009, 0.0001], ["Ga", 0.6647, 0.8271, 0.0], ["Ga", 0.4948, 0.9941, 0.0018], ["Ga", 0.6646, 0.3354, 0.0076], ["Ga", 0.8339, 0.6667, 0.0042], ["Ga", 0.8273, 0.1602, 0.9996], ["N", 0.1639, 0.6635, 0.0122], ["N", 0.3291, 0.9959, 0.0136], ["N", 0.1697, 0.1664, 0.0123], ["N", 0.3327, 0.4993, 0.0139], ["N", 0.5015, 0.8317, 0.0141], ["N", 0.4976, 0.3341, 0.0144], ["N", 0.6653, 0.6641, 0.0154], ["N", 0.8266, 0.9979, 0.0137], ["N", 0.6653, 0.1667, 0.0129], ["N", 0.8338, 0.4989, 0.0156], ["N", 0.9994, 0.8393, 0.0131], ["N", 0.9967, 0.3281, 0.0109], ["Ga", 0.1671, 0.6666, 0.0536], ["Ga", 0.3322, 0.9994, 0.0543], ["Ga", 0.1672, 0.1669, 0.0535], ["Ga", 0.3333, 0.5001, 0.0542], ["Ga", 0.5005, 0.8321, 0.0545], ["Ga", 0.4977, 0.3339, 0.0553], ["Ga", 0.6656, 0.6664, 0.0552], ["Ga", 0.8323, 0.9989, 0.0544], ["Ga", 0.667, 0.165, 0.0552], ["Ga", 0.8351, 0.5011, 0.0561], ["Ga", 0.0011, 0.8357, 0.0543], ["Ga", 0.0003, 0.3327, 0.0533], ["N", 0.0, 0.5, 0.0677], ["N", 0.1667, 0.8333, 0.0677], ["N", 0.0, 0.0, 0.0677], ["N", 0.1667, 0.3333, 0.0677], ["N", 0.3333, 0.6667, 0.0677], ["N", 0.3333, 0.1667, 0.0677], ["N", 0.5, 0.5, 0.0677], ["N", 0.6667, 0.8333, 0.0677], ["N", 0.5, 0.0, 0.0677], ["N", 0.6667, 0.3333, 0.0677], ["N", 0.8333, 0.6667, 0.0677], ["N", 0.8333, 0.1667, 0.0677], ["Ga", 0.0, 0.5, 0.1087], ["Ga", 0.1667, 0.8333, 0.1087], ["Ga", 0.0, 0.0, 0.1087], ["Ga", 0.1667, 0.3333, 0.1087], ["Ga", 0.3333, 0.6667, 0.1087], ["Ga", 0.3333, 0.1667, 0.1087], ["Ga", 0.5, 0.5, 0.1087], ["Ga", 0.6667, 0.8333, 0.1087], ["Ga", 0.5, 0.0, 0.1087], ["Ga", 0.6667, 0.3333, 0.1087], ["Ga", 0.8333, 0.6667, 0.1087], ["Ga", 0.8333, 0.1667, 0.1087], ["N", 0.1667, 0.6667, 0.1221], ["N", 0.3333, 1.0, 0.1221], ["N", 0.1667, 0.1667, 0.1221], ["N", 0.3333, 0.5, 0.1221], ["N", 0.5, 0.8333, 0.1221], ["N", 0.5, 0.3333, 0.1221], ["N", 0.6667, 0.6667, 0.1221], ["N", 0.8333, 1.0, 0.1221], ["N", 0.6667, 0.1667, 0.1221], ["N", 0.8333, 0.5, 0.1221], ["N", 0.0, 0.8333, 0.1221], ["N", 1.0, 0.3333, 0.1221], ["Ga", 0.1667, 0.6667, 0.163], ["Ga", 0.3333, 1.0, 0.163], ["Ga", 0.1667, 0.1667, 0.163], ["Ga", 0.3333, 0.5, 0.163], ["Ga", 0.5, 0.8333, 0.163], ["Ga", 0.5, 0.3333, 0.163], ["Ga", 0.6667, 0.6667, 0.163], ["Ga", 0.8333, 1.0, 0.163], ["Ga", 0.6667, 0.1667, 0.163], ["Ga", 0.8333, 0.5, 0.163], ["Ga", 0.0, 0.8333, 0.163], ["Ga", 1.0, 0.3333, 0.163], ["N", 0.0, 0.5, 0.1764], ["N", 0.1667, 0.8333, 0.1764], ["N", 0.0, 0.0, 0.1764], ["N", 0.1667, 0.3333, 0.1764], ["N", 0.3333, 0.6667, 0.1764], ["N", 0.3333, 0.1667, 0.1764], ["N", 0.5, 0.5, 0.1764], ["N", 0.6667, 0.8333, 0.1764], ["N", 0.5, 0.0, 0.1764], ["N", 0.6667, 0.3333, 0.1764], ["N", 0.8333, 0.6667, 0.1764], ["N", 0.8333, 0.1667, 0.1764], ["Ga", 0.0, 0.5, 0.2173], ["Ga", 0.1667, 0.8333, 0.2173], ["Ga", 0.0, 0.0, 0.2173], ["Ga", 0.1667, 0.3333, 0.2173], ["Ga", 0.3333, 0.6667, 0.2173], ["Ga", 0.3333, 0.1667, 0.2173], ["Ga", 0.5, 0.5, 0.2173], ["Ga", 0.6667, 0.8333, 0.2173], ["Ga", 0.5, 0.0, 0.2173], ["Ga", 0.6667, 0.3333, 0.2173], ["Ga", 0.8333, 0.6667, 0.2173], ["Ga", 0.8333, 0.1667, 0.2173], ["N", 0.1667, 0.6667, 0.2307], ["N", 0.3333, 1.0, 0.2307], ["N", 0.1667, 0.1667, 0.2307], ["N", 0.3333, 0.5, 0.2307], ["N", 0.5, 0.8333, 0.2307], ["N", 0.5, 0.3333, 0.2307], ["N", 0.6667, 0.6667, 0.2307], ["N", 0.8333, 1.0, 0.2307], ["N", 0.6667, 0.1667, 0.2307], ["N", 0.8333, 0.5, 0.2307], ["N", 0.0, 0.8333, 0.2307], ["N", 1.0, 0.3333, 0.2307], ["H", 0.3333, 1.0, 0.2521], ["H", 0.1667, 0.1667, 0.2521], ["H", 0.3333, 0.5, 0.2521], ["H", 0.5, 0.8333, 0.2521], ["H", 0.6667, 0.6667, 0.2521], ["H", 0.6667, 0.1667, 0.2521], ["H", 0.8333, 0.5, 0.2521], ["H", 0.0, 0.8333, 0.2521], ["H", 1.0, 0.3333, 0.2521], ["Si", 0.8567, 0.2143, 0.743], ["O", 0.466, 0.4026, 0.7179], ["Si", 0.5483, 0.8166, 0.893], ["O", 0.1515, 0.4309, 0.8589], ["O", 0.0235, 0.0166, 0.6247], ["Si", 0.5194, 0.8349, 0.6341], ["O", 0.1996, 0.5323, 0.8104], ["Si", 0.8249, 0.3165, 0.8002], ["O", 0.0081, 0.5127, 0.7207], ["O", 0.5375, 0.5065, 0.883], ["O", 0.764, 0.108, 0.9551], ["Zr", 0.0316, 0.662, 0.6539], ["O", 0.2089, 0.6893, 0.7711], ["O", 0.1283, 0.8151, 0.9619], ["O", 0.1317, 0.8672, 0.7877], ["Si", 0.5667, 0.8207, 0.7824], ["O", 0.2388, 0.3775, 0.9063], ["O", 0.3567, 0.2955, 0.6698], ["O", 0.5442, 0.5297, 0.6257], ["O", 0.0877, 0.6349, 0.8506], ["O", 0.7716, 0.3978, 0.9097], ["O", 0.685, 0.1919, 0.675], ["Si", 0.4261, 0.9002, 0.7363], ["O", 0.8035, 0.6292, 0.8714], ["Si", 0.6824, 0.6572, 0.9533], ["O", 0.5405, 0.5224, 0.9629], ["O", 0.9403, 0.9398, 0.7798], ["O", 0.5557, 0.9838, 0.6219], ["Zr", 0.4612, 0.5262, 0.7471], ["O", 0.5921, 0.5042, 0.7726], ["Si", 0.7238, 0.3373, 0.6587], ["Zr", 0.6836, 0.0277, 0.843], ["Si", 0.4013, 0.1528, 0.932], ["O", 0.5561, 0.28, 0.8727], ["O", 0.2884, 0.1057, 0.6271], ["O", 0.6927, 0.6927, 0.67], ["Si", 0.9747, 0.8306, 0.7957], ["O", 0.8183, 0.0568, 0.7513], ["O", 0.2494, 0.362, 0.6245], ["Si", 0.1556, 0.3858, 0.9331], ["O", 0.5178, 0.9071, 0.763], ["O", 0.3193, 0.9473, 0.7487], ["O", 0.0632, 0.1751, 0.8755], ["O", 0.1678, 0.5389, 0.9304], ["Si", 0.954, 0.0965, 0.6452], ["Zr", 0.377, 0.6759, 0.6902], ["O", 0.3216, 0.3067, 0.8623], ["O", 0.9387, 0.4822, 0.9629], ["O", 0.8594, 0.981, 0.6672], ["O", 0.0779, 0.9063, 0.6674], ["O", 0.5183, 0.8833, 0.8665], ["O", 0.8916, 0.4342, 0.6671], ["O", 0.7009, 0.3253, 0.6259], ["O", 0.721, 0.1715, 0.8772], ["O", 0.9913, 0.2715, 0.9311], ["Si", 0.4536, 0.3399, 0.8818], ["O", 0.2508, 0.4593, 0.6786], ["O", 0.3059, 0.8095, 0.9239], ["O", 0.2628, 0.0109, 0.9224], ["O", 0.0801, 0.22, 0.6638], ["Zr", 0.0009, 0.7551, 0.8625], ["O", 0.4133, 0.2777, 0.9135], ["O", 0.9398, 0.3975, 0.8248], ["Si", 0.4851, 0.327, 0.6913], ["O", 0.8326, 0.997, 0.8564], ["Zr", 0.8749, 0.8307, 0.6872], ["Zr", 0.0382, 0.4138, 0.6903], ["O", 0.2176, 0.3658, 0.9618], ["O", 0.724, 0.2245, 0.7302], ["O", 0.981, 0.0738, 0.9647], ["Si", 0.7468, 0.5274, 0.7731], ["O", 0.9812, 0.8418, 0.8291], ["O", 0.4347, 0.6614, 0.7834], ["O", 0.6781, 0.7941, 0.7649], ["O", 0.4938, 0.9897, 0.9641], ["O", 0.9193, 0.6642, 0.6923], ["O", 0.484, 0.1899, 0.7042], ["O", 0.8581, 0.6726, 0.7881], ["O", 0.1385, 0.8358, 0.6235], ["O", 0.3234, 0.7534, 0.7212], ["O", 0.0207, 0.5546, 0.6218], ["O", 0.4251, 0.6765, 0.908], ["O", 0.0027, 0.9152, 0.8827], ["Si", 0.1852, 0.8458, 0.9302], ["O", 0.7511, 0.4049, 0.7907], ["Si", 0.193, 0.3274, 0.8742], ["O", 0.6672, 0.7746, 0.8859], ["O", 0.7134, 0.1712, 0.8141], ["Si", 0.3224, 0.677, 0.932], ["Si", 0.1447, 0.9754, 0.6374], ["O", 0.5587, 0.1505, 0.9223], ["Si", 0.6852, 0.6407, 0.8884], ["O", 0.6329, 0.4007, 0.6735], ["Si", 0.665, 0.2588, 0.8922], ["Si", 0.8311, 0.9197, 0.7552], ["Si", 0.6089, 0.1531, 0.7053], ["Si", 0.9068, 0.1085, 0.9397], ["O", 0.6517, 0.8031, 0.6233], ["O", 0.3807, 0.6881, 0.963], ["O", 0.6209, 0.8856, 0.8121], ["O", 0.5005, 0.6603, 0.7171], ["Si", 0.6761, 0.6694, 0.6369], ["O", 0.8001, 0.5384, 0.7407], ["O", 0.6998, 0.8042, 0.9629], ["O", 0.5185, 0.8265, 0.6672], ["O", 0.1648, 0.6344, 0.6748], ["O", 0.256, 0.4693, 0.7571], ["O", 0.8159, 0.642, 0.9658], ["Zr", 0.8917, 0.5647, 0.9328], ["Si", 0.2466, 0.3375, 0.6576], ["Si", 0.262, 0.5818, 0.7796], ["O", 0.9706, 0.2619, 0.7179], ["O", 0.8767, 0.0152, 0.9126], ["Si", 0.6042, 0.0399, 0.9398], ["O", 0.9021, 0.3012, 0.7722], ["O", 0.0556, 0.7568, 0.7386], ["Si", 0.9407, 0.019, 0.8809], ["O", 0.8888, 0.1615, 0.6247], ["O", 0.3734, 0.7049, 0.6232], ["O", 0.4059, 0.1849, 0.9643], ["O", 0.8261, 0.6907, 0.6253], ["O", 0.7292, 0.6386, 0.9215], ["Si", 0.0949, 0.5043, 0.8364], ["O", 0.5319, 0.9894, 0.7117], ["Si", 0.9441, 0.6145, 0.7232], ["O", 0.0489, 0.7337, 0.9115], ["O", 0.6033, 0.9324, 0.9183], ["O", 0.8692, 0.8734, 0.726], ["Si", 0.1804, 0.8135, 0.7611]]}, "structure_after_r2scan": {"lattice_angstrom": [[9.567, 5.524, 0.0], [-9.567, 5.524, 0.0], [0.0, 0.0, 47.802]], "sites_fractional": [["Ga", 0.0022, 0.5036, 0.5863], ["Ga", 0.1688, 0.8307, 0.5856], ["Ga", 0.0017, 0.0023, 0.5839], ["Ga", 0.1757, 0.3385, 0.5886], ["Ga", 0.3375, 0.6684, 0.586], ["Ga", 0.3305, 0.1608, 0.5896], ["Ga", 0.5015, 0.4997, 0.5881], ["Ga", 0.6672, 0.8302, 0.5833], ["Ga", 0.508, 1.0, 0.5863], ["Ga", 0.6704, 0.3335, 0.5889], ["Ga", 0.8357, 0.6674, 0.5866], ["Ga", 0.8382, 0.168, 0.5879], ["N", 0.1715, 0.6683, 0.5725], ["N", 0.3381, 0.9994, 0.5743], ["N", 0.1702, 0.1695, 0.5737], ["N", 0.3384, 0.5022, 0.5734], ["N", 0.5037, 0.8332, 0.5713], ["N", 0.4984, 0.3286, 0.576], ["N", 0.669, 0.6643, 0.5724], ["N", 0.8342, 0.9997, 0.5731], ["N", 0.6736, 0.17, 0.574], ["N", 0.8323, 0.5001, 0.5735], ["N", 0.002, 0.8345, 0.5729], ["N", 0.0063, 0.3365, 0.5748], ["Ga", 0.1676, 0.6669, 0.5323], ["Ga", 0.3344, 0.0005, 0.5332], ["Ga", 0.1685, 0.1685, 0.5329], ["Ga", 0.3343, 0.5004, 0.5329], ["Ga", 0.4997, 0.8332, 0.5317], ["Ga", 0.4997, 0.3324, 0.5341], ["Ga", 0.6666, 0.6655, 0.5322], ["Ga", 0.8331, 0.0005, 0.5322], ["Ga", 0.668, 0.1676, 0.5332], ["Ga", 0.8325, 0.4996, 0.5329], ["Ga", 0.9997, 0.8327, 0.5323], ["Ga", 0.0015, 0.334, 0.5335], ["N", 0.0, 0.5, 0.5192], ["N", 0.1667, 0.8333, 0.5192], ["N", 0.0, 0.0, 0.5192], ["N", 0.1667, 0.3333, 0.5192], ["N", 0.3333, 0.6667, 0.5192], ["N", 0.3333, 0.1667, 0.5192], ["N", 0.5, 0.5, 0.5192], ["N", 0.6667, 0.8333, 0.5192], ["N", 0.5, 0.0, 0.5192], ["N", 0.6667, 0.3333, 0.5192], ["N", 0.8333, 0.6667, 0.5192], ["N", 0.8333, 0.1667, 0.5192], ["Ga", 0.0, 0.5, 0.4783], ["Ga", 0.1667, 0.8333, 0.4783], ["Ga", 0.0, 0.0, 0.4783], ["Ga", 0.1667, 0.3333, 0.4783], ["Ga", 0.3333, 0.6667, 0.4783], ["Ga", 0.3333, 0.1667, 0.4783], ["Ga", 0.5, 0.5, 0.4783], ["Ga", 0.6667, 0.8333, 0.4783], ["Ga", 0.5, 0.0, 0.4783], ["Ga", 0.6667, 0.3333, 0.4783], ["Ga", 0.8333, 0.6667, 0.4783], ["Ga", 0.8333, 0.1667, 0.4783], ["N", 0.1667, 0.6667, 0.4649], ["N", 0.3333, 1.0, 0.4649], ["N", 0.1667, 0.1667, 0.4649], ["N", 0.3333, 0.5, 0.4649], ["N", 0.5, 0.8333, 0.4649], ["N", 0.5, 0.3333, 0.4649], ["N", 0.6667, 0.6667, 0.4649], ["N", 0.8333, 1.0, 0.4649], ["N", 0.6667, 0.1667, 0.4649], ["N", 0.8333, 0.5, 0.4649], ["N", 0.0, 0.8333, 0.4649], ["N", 1.0, 0.3333, 0.4649], ["Ga", 0.1667, 0.6667, 0.424], ["Ga", 0.3333, 1.0, 0.424], ["Ga", 0.1667, 0.1667, 0.424], ["Ga", 0.3333, 0.5, 0.424], ["Ga", 0.5, 0.8333, 0.424], ["Ga", 0.5, 0.3333, 0.424], ["Ga", 0.6667, 0.6667, 0.424], ["Ga", 0.8333, 1.0, 0.424], ["Ga", 0.6667, 0.1667, 0.424], ["Ga", 0.8333, 0.5, 0.424], ["Ga", 0.0, 0.8333, 0.424], ["Ga", 1.0, 0.3333, 0.424], ["N", 0.0, 0.5, 0.4106], ["N", 0.1667, 0.8333, 0.4106], ["N", 0.0, 0.0, 0.4106], ["N", 0.1667, 0.3333, 0.4106], ["N", 0.3333, 0.6667, 0.4106], ["N", 0.3333, 0.1667, 0.4106], ["N", 0.5, 0.5, 0.4106], ["N", 0.6667, 0.8333, 0.4106], ["N", 0.5, 0.0, 0.4106], ["N", 0.6667, 0.3333, 0.4106], ["N", 0.8333, 0.6667, 0.4106], ["N", 0.8333, 0.1667, 0.4106], ["Ga", 0.0, 0.5, 0.3696], ["Ga", 0.1667, 0.8333, 0.3696], ["Ga", 0.0, 0.0, 0.3696], ["Ga", 0.1667, 0.3333, 0.3696], ["Ga", 0.3333, 0.6667, 0.3696], ["Ga", 0.3333, 0.1667, 0.3696], ["Ga", 0.5, 0.5, 0.3696], ["Ga", 0.6667, 0.8333, 0.3696], ["Ga", 0.5, 0.0, 0.3696], ["Ga", 0.6667, 0.3333, 0.3696], ["Ga", 0.8333, 0.6667, 0.3696], ["Ga", 0.8333, 0.1667, 0.3696], ["N", 0.1667, 0.6667, 0.3562], ["N", 0.3333, 1.0, 0.3562], ["N", 0.1667, 0.1667, 0.3562], ["N", 0.3333, 0.5, 0.3562], ["N", 0.5, 0.8333, 0.3562], ["N", 0.5, 0.3333, 0.3562], ["N", 0.6667, 0.6667, 0.3562], ["N", 0.8333, 1.0, 0.3562], ["N", 0.6667, 0.1667, 0.3562], ["N", 0.8333, 0.5, 0.3562], ["N", 0.0, 0.8333, 0.3562], ["N", 1.0, 0.3333, 0.3562], ["H", 0.3333, 1.0, 0.3349], ["H", 0.1667, 0.1667, 0.3349], ["H", 0.3333, 0.5, 0.3349], ["H", 0.5, 0.8333, 0.3349], ["H", 0.6667, 0.6667, 0.3349], ["H", 0.6667, 0.1667, 0.3349], ["H", 0.8333, 0.5, 0.3349], ["H", 0.0, 0.8333, 0.3349], ["H", 1.0, 0.3333, 0.3349], ["Ga", 0.9937, 0.4975, 0.9983], ["Ga", 0.1627, 0.833, 0.9995], ["Ga", 0.9948, 0.0065, 0.9988], ["Ga", 0.1691, 0.3342, 0.9983], ["Ga", 0.3343, 0.6658, 0.9991], ["Ga", 0.3365, 0.1656, 0.9995], ["Ga", 0.4976, 0.5005, 0.0004], ["Ga", 0.6638, 0.8272, 0.9998], ["Ga", 0.4946, 0.9946, 0.0014], ["Ga", 0.6648, 0.3357, 0.0065], ["Ga", 0.8331, 0.6673, 0.0037], ["Ga", 0.8279, 0.1601, 0.9991], ["N", 0.163, 0.6638, 0.0119], ["N", 0.3297, 0.9969, 0.0137], ["N", 0.169, 0.167, 0.0122], ["N", 0.3323, 0.5, 0.0138], ["N", 0.5006, 0.8318, 0.0138], ["N", 0.4978, 0.334, 0.0145], ["N", 0.665, 0.6647, 0.0154], ["N", 0.8257, 0.9974, 0.0138], ["N", 0.6655, 0.1669, 0.0128], ["N", 0.8329, 0.4997, 0.0154], ["N", 0.9986, 0.8399, 0.013], ["N", 0.9958, 0.3293, 0.011], ["Ga", 0.1667, 0.6663, 0.0534], ["Ga", 0.3322, 0.9995, 0.0543], ["Ga", 0.1671, 0.167, 0.0534], ["Ga", 0.3332, 0.5004, 0.054], ["Ga", 0.5003, 0.8321, 0.0542], ["Ga", 0.4981, 0.3339, 0.0552], ["Ga", 0.6658, 0.6666, 0.0551], ["Ga", 0.832, 0.9989, 0.0543], ["Ga", 0.667, 0.1652, 0.0548], ["Ga", 0.8349, 0.5011, 0.0557], ["Ga", 0.0007, 0.8357, 0.0541], ["Ga", 0.9999, 0.3329, 0.0532], ["N", 0.0, 0.5, 0.0677], ["N", 0.1667, 0.8333, 0.0677], ["N", 0.0, 0.0, 0.0677], ["N", 0.1667, 0.3333, 0.0677], ["N", 0.3333, 0.6667, 0.0677], ["N", 0.3333, 0.1667, 0.0677], ["N", 0.5, 0.5, 0.0677], ["N", 0.6667, 0.8333, 0.0677], ["N", 0.5, 0.0, 0.0677], ["N", 0.6667, 0.3333, 0.0677], ["N", 0.8333, 0.6667, 0.0677], ["N", 0.8333, 0.1667, 0.0677], ["Ga", 0.0, 0.5, 0.1087], ["Ga", 0.1667, 0.8333, 0.1087], ["Ga", 0.0, 0.0, 0.1087], ["Ga", 0.1667, 0.3333, 0.1087], ["Ga", 0.3333, 0.6667, 0.1087], ["Ga", 0.3333, 0.1667, 0.1087], ["Ga", 0.5, 0.5, 0.1087], ["Ga", 0.6667, 0.8333, 0.1087], ["Ga", 0.5, 0.0, 0.1087], ["Ga", 0.6667, 0.3333, 0.1087], ["Ga", 0.8333, 0.6667, 0.1087], ["Ga", 0.8333, 0.1667, 0.1087], ["N", 0.1667, 0.6667, 0.1221], ["N", 0.3333, 1.0, 0.1221], ["N", 0.1667, 0.1667, 0.1221], ["N", 0.3333, 0.5, 0.1221], ["N", 0.5, 0.8333, 0.1221], ["N", 0.5, 0.3333, 0.1221], ["N", 0.6667, 0.6667, 0.1221], ["N", 0.8333, 1.0, 0.1221], ["N", 0.6667, 0.1667, 0.1221], ["N", 0.8333, 0.5, 0.1221], ["N", 0.0, 0.8333, 0.1221], ["N", 1.0, 0.3333, 0.1221], ["Ga", 0.1667, 0.6667, 0.163], ["Ga", 0.3333, 1.0, 0.163], ["Ga", 0.1667, 0.1667, 0.163], ["Ga", 0.3333, 0.5, 0.163], ["Ga", 0.5, 0.8333, 0.163], ["Ga", 0.5, 0.3333, 0.163], ["Ga", 0.6667, 0.6667, 0.163], ["Ga", 0.8333, 1.0, 0.163], ["Ga", 0.6667, 0.1667, 0.163], ["Ga", 0.8333, 0.5, 0.163], ["Ga", 0.0, 0.8333, 0.163], ["Ga", 1.0, 0.3333, 0.163], ["N", 0.0, 0.5, 0.1764], ["N", 0.1667, 0.8333, 0.1764], ["N", 0.0, 0.0, 0.1764], ["N", 0.1667, 0.3333, 0.1764], ["N", 0.3333, 0.6667, 0.1764], ["N", 0.3333, 0.1667, 0.1764], ["N", 0.5, 0.5, 0.1764], ["N", 0.6667, 0.8333, 0.1764], ["N", 0.5, 0.0, 0.1764], ["N", 0.6667, 0.3333, 0.1764], ["N", 0.8333, 0.6667, 0.1764], ["N", 0.8333, 0.1667, 0.1764], ["Ga", 0.0, 0.5, 0.2173], ["Ga", 0.1667, 0.8333, 0.2173], ["Ga", 0.0, 0.0, 0.2173], ["Ga", 0.1667, 0.3333, 0.2173], ["Ga", 0.3333, 0.6667, 0.2173], ["Ga", 0.3333, 0.1667, 0.2173], ["Ga", 0.5, 0.5, 0.2173], ["Ga", 0.6667, 0.8333, 0.2173], ["Ga", 0.5, 0.0, 0.2173], ["Ga", 0.6667, 0.3333, 0.2173], ["Ga", 0.8333, 0.6667, 0.2173], ["Ga", 0.8333, 0.1667, 0.2173], ["N", 0.1667, 0.6667, 0.2307], ["N", 0.3333, 1.0, 0.2307], ["N", 0.1667, 0.1667, 0.2307], ["N", 0.3333, 0.5, 0.2307], ["N", 0.5, 0.8333, 0.2307], ["N", 0.5, 0.3333, 0.2307], ["N", 0.6667, 0.6667, 0.2307], ["N", 0.8333, 1.0, 0.2307], ["N", 0.6667, 0.1667, 0.2307], ["N", 0.8333, 0.5, 0.2307], ["N", 0.0, 0.8333, 0.2307], ["N", 1.0, 0.3333, 0.2307], ["H", 0.3333, 1.0, 0.2521], ["H", 0.1667, 0.1667, 0.2521], ["H", 0.3333, 0.5, 0.2521], ["H", 0.5, 0.8333, 0.2521], ["H", 0.6667, 0.6667, 0.2521], ["H", 0.6667, 0.1667, 0.2521], ["H", 0.8333, 0.5, 0.2521], ["H", 0.0, 0.8333, 0.2521], ["H", 1.0, 0.3333, 0.2521], ["Si", 0.8449, 0.2197, 0.7433], ["O", 0.4478, 0.3915, 0.7189], ["Si", 0.543, 0.8168, 0.8926], ["O", 0.1511, 0.4433, 0.8605], ["O", 0.0168, 0.0162, 0.6245], ["Si", 0.5141, 0.8319, 0.6347], ["O", 0.2102, 0.5467, 0.8126], ["Si", 0.8253, 0.3295, 0.8006], ["O", 0.9965, 0.5138, 0.7207], ["O", 0.5371, 0.5054, 0.8807], ["O", 0.7588, 0.1081, 0.9544], ["Zr", 0.0205, 0.6633, 0.6539], ["O", 0.1948, 0.6873, 0.7723], ["O", 0.13, 0.8263, 0.9622], ["O", 0.1206, 0.8671, 0.7886], ["Si", 0.5613, 0.8265, 0.7818], ["O", 0.2332, 0.3763, 0.9068], ["O", 0.3462, 0.2961, 0.6697], ["O", 0.5412, 0.5294, 0.6255], ["O", 0.0923, 0.6489, 0.8512], ["O", 0.7633, 0.398, 0.9091], ["O", 0.6737, 0.1912, 0.6752], ["Si", 0.4149, 0.8992, 0.7367], ["O", 0.8072, 0.6376, 0.8725], ["Si", 0.6773, 0.6556, 0.9531], ["O", 0.5372, 0.5201, 0.9632], ["O", 0.9373, 0.9497, 0.7803], ["O", 0.5474, 0.9798, 0.6224], ["Zr", 0.4425, 0.5168, 0.7475], ["O", 0.5799, 0.505, 0.773], ["Si", 0.7109, 0.3368, 0.6593], ["Zr", 0.6804, 0.0304, 0.8426], ["Si", 0.3981, 0.1562, 0.9317], ["O", 0.5458, 0.273, 0.8722], ["O", 0.282, 0.1065, 0.6269], ["O", 0.6884, 0.6926, 0.6703], ["Si", 0.9642, 0.8349, 0.7959], ["O", 0.8124, 0.0667, 0.7533], ["O", 0.2373, 0.3632, 0.625], ["Si", 0.1493, 0.388, 0.933], ["O", 0.5119, 0.9149, 0.7631], ["O", 0.3065, 0.9445, 0.749], ["O", 0.0505, 0.1857, 0.874], ["O", 0.1614, 0.5409, 0.9298], ["Si", 0.9457, 0.0946, 0.645], ["Zr", 0.3643, 0.6749, 0.6905], ["O", 0.3128, 0.3059, 0.8627], ["O", 0.9326, 0.4829, 0.9624], ["O", 0.8472, 0.9777, 0.6664], ["O", 0.07, 0.9094, 0.6676], ["O", 0.5139, 0.8852, 0.8663], ["O", 0.8791, 0.4355, 0.6671], ["O", 0.6868, 0.325, 0.6264], ["O", 0.7171, 0.1712, 0.8776], ["O", 0.9854, 0.2734, 0.931], ["Si", 0.448, 0.339, 0.8812], ["O", 0.2364, 0.4581, 0.6787], ["O", 0.3005, 0.8121, 0.9239], ["O", 0.2596, 0.0153, 0.9218], ["O", 0.0709, 0.2148, 0.6641], ["Zr", 0.0028, 0.7667, 0.8624], ["O", 0.4136, 0.2835, 0.9135], ["O", 0.9467, 0.4155, 0.8238], ["Si", 0.4709, 0.3226, 0.6917], ["O", 0.8247, 0.9929, 0.8565], ["Zr", 0.8681, 0.835, 0.6879], ["Zr", 0.0249, 0.4145, 0.6904], ["O", 0.2113, 0.3704, 0.9619], ["O", 0.7074, 0.2214, 0.7306], ["O", 0.9757, 0.0789, 0.9652], ["Si", 0.7359, 0.5312, 0.7735], ["O", 0.9663, 0.8419, 0.8294], ["O", 0.4288, 0.6676, 0.7816], ["O", 0.675, 0.8033, 0.7646], ["O", 0.4902, 0.9913, 0.9639], ["O", 0.911, 0.6676, 0.6928], ["O", 0.4677, 0.1827, 0.7034], ["O", 0.8453, 0.6808, 0.787], ["O", 0.1332, 0.8374, 0.6239], ["O", 0.3142, 0.7486, 0.7228], ["O", 0.0119, 0.5561, 0.6219], ["O", 0.417, 0.6772, 0.9071], ["O", 0.0129, 0.9322, 0.8822], ["Si", 0.1816, 0.8507, 0.9303], ["O", 0.7461, 0.4148, 0.7923], ["Si", 0.1879, 0.3332, 0.8744], ["O", 0.6611, 0.7732, 0.8862], ["O", 0.7209, 0.1827, 0.815], ["Si", 0.3165, 0.6788, 0.9315], ["Si", 0.1388, 0.977, 0.6376], ["O", 0.5536, 0.1509, 0.922], ["Si", 0.6808, 0.6405, 0.8881], ["O", 0.6206, 0.3995, 0.6745], ["Si", 0.6578, 0.2572, 0.8919], ["Si", 0.8278, 0.9306, 0.7557], ["Si", 0.5947, 0.1494, 0.7053], ["Si", 0.9023, 0.1104, 0.9394], ["O", 0.6468, 0.8014, 0.6235], ["O", 0.3756, 0.6886, 0.9624], ["O", 0.6124, 0.8898, 0.8118], ["O", 0.4838, 0.648, 0.7168], ["Si", 0.6719, 0.6687, 0.6373], ["O", 0.7876, 0.5377, 0.741], ["O", 0.694, 0.8027, 0.9626], ["O", 0.5112, 0.8224, 0.6678], ["O", 0.1539, 0.6364, 0.6751], ["O", 0.2413, 0.4666, 0.759], ["O", 0.8137, 0.6447, 0.9653], ["Zr", 0.8855, 0.565, 0.9319], ["Si", 0.2346, 0.3369, 0.658], ["Si", 0.2556, 0.586, 0.7806], ["O", 0.9545, 0.2614, 0.7175], ["O", 0.8759, 0.017, 0.9124], ["Si", 0.5992, 0.0399, 0.9393], ["O", 0.8952, 0.3153, 0.7714], ["O", 0.0433, 0.7564, 0.7396], ["Si", 0.9393, 0.0261, 0.8804], ["O", 0.8828, 0.1617, 0.6245], ["O", 0.369, 0.7017, 0.6234], ["O", 0.4032, 0.1877, 0.9641], ["O", 0.8224, 0.6902, 0.6255], ["O", 0.7183, 0.6326, 0.9213], ["Si", 0.0988, 0.5175, 0.8373], ["O", 0.5164, 0.9851, 0.7112], ["Si", 0.9326, 0.6154, 0.7237], ["O", 0.0431, 0.7387, 0.9122], ["O", 0.598, 0.9315, 0.9181], ["O", 0.8686, 0.8891, 0.7263], ["Si", 0.1682, 0.8123, 0.7621]]}, "definitions": "The barrier for holes is the channel's valence edge less the insulator's, and that for electrons is the insulator's conduction edge less the channel's. By our own rule, the glass's valence edge passes over one filled level for every 20 anions, which in oxides usually puts it 0.2 to 0.7 eV under the highest, and with nitrogen can put it further. Its conduction edge passes over up to as many empty levels that are spread over fewer than ten atoms.", "run_times": ["r²SCAN and HSE06 on the channel's crystal (4 atoms): 11 s on 16 vCPUs (Intel Xeon).", "melt, quench and vibrations of the glass with PET-MAD, 6 runs (105 atoms): 2,096 to 2,919 s each on 4 vCPUs (AMD EPYC).", "r²SCAN relaxation of the glass in the DFT code, 6 runs (105 atoms): 147 to 298 s each on 16 vCPUs (AMD EPYC, Intel Xeon).", "levels of the glass in the DFT code, once with HSE06 and twice with dielectric-dependent PBE0, 6 runs (105 atoms): 172 to 448 s each on 16 vCPUs (AMD EPYC, Intel Xeon).", "melt and quench of the insulator on the channel with PET-MAD, 10 runs (297 atoms): 1,049 to 2,333 s each on 16 vCPUs (AMD EPYC, Intel Xeon).", "r²SCAN relaxation of the stack in the DFT code, 10 runs (387 atoms): 386 to 606 s each on 16 vCPUs (AMD EPYC, Intel Xeon)."]}